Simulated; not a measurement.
{"formula": "FrFe2Br8", "space_group": "C2/m", "property": "Bader charges", "method": {"name": "r²SCAN+U+rVV10 (U = 2.5 eV on Fe), with Bader's analysis of the density", "program": "our DFT code", "known_error": "In our tests on over 100 crystals, our DFT code's and VASP's mean charges of an element differed by 0.01 e in the median, and by about 0.3 e at most, in perchlorates, where our DFT code's match a calculation with all the electrons."}, "notes": ["Sites are numbered by element in the order of the structure's list, and are given only where an element's atoms differ by 0.05 e or more.", "A Bader charge is not an oxidation state: in a salt it's usually smaller, and in an alloy it also counts how the atoms share the space.", "Our own script averages the atoms' charges, and gives any maximum of the density on a bond between two like atoms of a non-metal or metalloid to those atoms.", "Electrons between the atoms, as in an electride, count as an atom's unless the density has a maximum there.", "The values leave out spin–orbit coupling.", "The remaining notes are on the crystal's structure and ground state.", "Nearly all the compounds of Fr from which the hull is built are copies of like elements' compounds, so a missing competing phase is likelier than usual.", "r²SCAN+U+rVV10 can choose the wrong magnetic order, or give one to a crystal that really has none."], "caution": "The crystal's structure or ground state is in some doubt; see the notes after the results.", "values": {"mean_charges_e": {"Fr": 0.88, "Fe": 1.41, "Br": -0.46}, "charges_of_unlike_sites_e": {"Br1": -0.52, "Br2": -0.55, "Br3": -0.39}, "mean_basin_volumes_Å3": {"Fr": 41.9, "Fe": 12.0, "Br": 39.1}}, "structure": {"cell": {"a": 13.726, "b": 6.685, "c": 9.289, "beta": 112.19}, "sites": [["Fr", "2a", 0, 0, 0], ["Fe", "4i", 0.1989, 0, 0.6694], ["Br", "4i", 0.182, 0, 0.4117], ["Br", "4i", 0.3751, 0, 0.8411], ["Br", "8j", 0.1061, 0.2634, 0.7281]], "relaxed_in": "r²SCAN+U+rVV10 (U = 2.5 eV on Fe)", "starting_structure": "a guess, made by putting other elements into another crystal's structure, with its cell estimated from like compounds, by learned potentials and a fit to DFT's volumes"}, "ground_state": {"method": "r²SCAN+U+rVV10", "program": "our DFT code", "energy_above_hull_meV_per_atom": 98, "magnetic_order": "antiferromagnetic"}, "notes_on_the_results": {"notes": ["The basins leave out 4% of the cell, where the density is under 0.001 electrons per bohr³.", "The remaining notes are on the crystal's structure and ground state.", "The crystal's relaxation moved far from the starting structure.", "The ground state's Fermi level lies about 0.6 eV below a gap of about 1.2 eV, with 2 holes between them for every 22 atoms.", "The crystal comes out as a metal with its U, which suits insulators: a U favours moments, and an order of charges or orbitals that would open a gap can be missed.", "Spin–orbit coupling takes the ground state's density of states at the Fermi level from 0.12 to 0.15 per eV per atom."]}, "run_times": {"this_property": ["Our DFT code, r²SCAN+U+rVV10 single point with Bader charges (22 atoms, 120 k-points, spin-polarised): 97 s on 16 vCPUs (Intel Xeon)."]}}